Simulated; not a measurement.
{"formula": "Mg2Cd2TeSe3", "space_group": "C2", "property": "point defect", "of": {"defect": "interstitial H"}, "method": {"name": "r²SCAN+rVV10 supercell at one k-point, searched from several starting structures in PBEsol, corrected for its size, and set against HSE06's band edges", "program": "VASP 6.6.1, with our DFT code for the band edges and the permittivity, and pydefect 0.10.1 for the correction", "known_error": "Hydrogen's levels were 0.07 eV from measured ones on average in eight semiconductors; formation energies were 0.5 eV off for Schottky and Frenkel pairs, nearly all in halides, and a like calculation of neutral oxygen vacancies was 0.8 eV off."}, "notes": ["Charges from +1 to −1 were calculated, in a supercell of 48 atoms whose images lie 11.5 Å apart. There, at one mean-value k-point, away from Γ, VASP relaxed 13 defect structures with PBEsol, and then, with r²SCAN+rVV10, the best at each charge that the defect held. A relaxation stops, often at its first step in the second functional, once it is predicted to gain under 4 meV more in the first or 8 meV in the second, and that gain is counted. One that runs out of steps may have up to 50 meV left. The size correction (after Kumagai and Oba) uses a static permittivity of 8.2 to 8.3 by axis.", "H₂ is taken as no richer than at 1000 K and 1 bar, and all else is at 0 K.", "Only its likeliest places were calculated, so a lower one may have been missed. Only the nearest neighbours are listed, so longer bonds may be left out.", "The remaining notes are on the crystal's structure and ground state.", "The gap in r²SCAN+rVV10 is typically 20 to 30% too narrow, by our tests.", "With spin–orbit coupling a gap in r²SCAN+rVV10 is usually too narrow, so it needn't be nearer the real one than the gap without."], "values": {"host_band_gap_eV": 2.38, "stable_charges": [1, -1], "transition_levels": [{"charges": "+1/-1", "above_valence_band_eV": 1.48, "below_conduction_band_eV": 0.9}], "formation_energy_with_fermi_level_at_valence_band_top_eV": {"+1": 0.51, "0": 2.62, "-1": 3.47}, "formation_energy_with_fermi_level_in_mid_gap_eV": 1.7, "growth_for_these_energies": {"favours_the_defect": "most", "chemical_potentials_from_elements_at_0_K_eV": {"H": -0.71}, "in_equilibrium_with": ["H₂ gas at 1000 K and 1 bar"]}}, "structure": {"cell": {"a": 13.672, "b": 6.128, "c": 6.129, "beta": 116.44}, "sites": [["Mg", "4c", 0.132, 0, 0.3975], ["Cd", "4c", 0.128, 0.4753, 0.8691], ["Te", "2a", 0, 0.7496, 0], ["Se", "2b", 0, 0.2245, 0.5], ["Se", "4c", 0.25, 0.2359, 0.2595]], "relaxed_in": "r²SCAN+rVV10", "starting_structure": "a calculated one from the Open Quantum Materials Database"}, "ground_state": {"method": "r²SCAN+rVV10", "program": "our DFT code", "energy_above_hull_meV_per_atom": 49, "magnetic_order": "none"}, "notes_on_the_results": {"notes": ["Aligned by the mean electrostatic potential, HSE06's valence-band top lies 0.28 eV below r²SCAN+rVV10's, and its conduction-band bottom 0.14 eV above r²SCAN+rVV10's, whose gap is 1.96 eV with the supercell's settings. These values leave out spin–orbit coupling, which narrows the ground state's gap by 0.15 eV. Unless it is said below, a deep level stays put while those edges move, so its depth changes by that edge's shift.", "The level (+1/−1) takes more than one electron at once (negative U), and there the charge 0 lies 0.63 eV higher.", "At a charge of +1, it has 1 Se at 1.49 Å, and one Cd atom has moved 0.7 Å away from it. At a charge of −1, it has 2 Mg at 1.98 to 2.13 Å and 1 Cd at 2.03 Å."]}, "run_times": {"this_property": ["Our DFT code, r²SCAN single point, 2 runs (8 atoms): 8 s (36 k-points) and 30 s (200 k-points) on 4 vCPUs.", "Our DFT code, r²SCAN single point with band energies (8 atoms, 36 k-points, bands at 106 k-points): 9 s on 16 vCPUs (AMD EPYC).", "Our DFT code, r²SCAN single point with band energies, 2 runs (8 atoms): 8 s (75 k-points, bands at 4 k-points) and 13 s (36 k-points, bands at 5 k-points) on 4 vCPUs.", "Our DFT code, HSE06 single point (8 atoms, 48 k-points): 44 s on 16 vCPUs (AMD EPYC).", "Our DFT code, r²SCAN DFPT Γ-point phonons, permittivity and Born charges with their ground state (8 atoms, 72 k-points, 7×7×7 k-mesh for the density and further k-points of its own for the field's response): 2.6 min on 16 vCPUs (AMD EPYC).", "pydefect, finite-size charge corrections, 13 runs: 2 to 3 s each on 4 vCPUs (Intel Xeon), summing to 34 s.", "Its runs, timed or not, include those on the perfect crystal, and any on an element, but not those behind its hull of competing phases."]}}